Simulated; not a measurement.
{"formula": "ZnSnSbP", "space_group": "I2_12_12_1", "property": "infrared spectrum", "method": {"name": "r²SCAN+rVV10, from the harmonic vibrations at Γ and the Born charges, with the response to a field in r²SCAN", "program": "dft", "known_error": "In our tests of r²SCAN on 200 measured infrared and Raman lines of 41 crystals, half of the frequencies were within 1.6% and nine in ten within 7%, soft ones worst, but no intensity was compared with a measurement."}, "notes": ["By symmetry, the optical modes are 4A, seen in Raman spectra alone; and 5B1 + 6B2 + 6B3, seen in both Raman and infrared spectra.", "Only a few kinds of bond are examined in naming a mode's motion, so it may also stretch others.", "The lines are at their harmonic, transverse frequencies. Stability away from Γ wasn't calculated. Intensities are areas, averaged over directions and for a mole of the formula as it's written. A relative one has the largest as 100, and is null where symmetry forbids the line. Brackets give the direction of the field that is absorbed. Only the main shares of the kinetic energy are given.", "The remaining notes are on the crystal's structure and ground state.", "The ground state's two gaps alone don't show whether spin–orbit coupling has inverted the bands.", "With spin–orbit coupling a gap in r²SCAN+rVV10 is usually too narrow, unless the bands are inverted, so it needn't be nearer the real one than the gap without."], "caution": "Some of these results are doubtful; see the notes after them.", "structure": {"cell": {"a": 5.919, "b": 5.958, "c": 12.005}, "sites": [["Zn", "4c", 0, 0.25, 0.1041], ["Sn", "4c", 0, 0.25, 0.6178], ["Sb", "4a", 0.2104, 0, 0.25], ["P", "4b", 0.25, 0.487, 0]], "relaxed_in": "r²SCAN+rVV10", "starting_structure": "a calculated one from the Open Quantum Materials Database"}, "values": {"infrared_active_lines": 17, "strongest_line_cm-1": null}, "ground_state": {"method": "r²SCAN+rVV10", "program": "dft", "energy_above_hull_meV_per_atom": 56, "magnetic_order": "none"}, "notes_on_the_results": {"notes": ["In r²SCAN+rVV10 the least direct gap is only 0.16 eV, under our limit of 0.3 eV, below which the response to a field may not be converged. So the spectrum's numbers are only as calculated, and none but the number of lines counts as a value.", "The second strongest line, at 298 cm⁻¹, is 91% as strong as the strongest, so a small error could make them change places.", "The Born charges, as means over directions and each element's atoms, are 1.72 for Zn, 2.20 for Sn, −1.51 for Sb and −2.41 for P. A line's dipole needn't follow from the mean Born charges, since their principal values run from −2.18 to −1.08 for Sb.", "The highest longitudinal wave lies at 313 cm⁻¹.", "Spin–orbit coupling more than halves the gap in r²SCAN+rVV10, so these values, which leave it out, may be far off.", "The remaining notes are on the crystal's structure and ground state.", "In r²SCAN+rVV10, a gap as narrow as this crystal's is often half the real one, or less."]}, "run_times": {"this_property": ["r²SCAN+rVV10 finite-difference Γ-point phonons with their ground state (8 atoms, 200 k-points): 82 s on 16 vCPUs (AMD EPYC).", "r²SCAN DFPT permittivity and Born charges with their ground state (8 atoms, 200 k-points, 1,600-point k-mesh for the density and further k-points of its own for the field's response): 2.2 min on 16 vCPUs (AMD EPYC).", "Together these used 57 vCPU-minutes."]}}